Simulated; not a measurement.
{"material": "amorphous Ga₀.₅Si₀.₅O₁.₀₇N₀.₄₆ on 4H-SiC", "family": "amorphous insulators on GaN and silicon carbide", "design": {"channel": "4H-SiC", "host": "Si", "guest": "Ga", "share": 0.5, "nitrogen": 0.3}, "what": "one periodic stack of amorphous Ga₀.₅Si₀.₅O₁.₀₇N₀.₄₆ and 4H-SiC(0001), with two interfaces", "formula": "Ga24C120H24N26O57Si144", "method": "Quenched from the melt with the learned potential PET-MAD, and partly relaxed in r²SCAN with the channel's inner planes held. The barriers use this stack's line-up, HSE06 edges for the channel, and dielectric-dependent PBE0 edges for the vibrating glass. The channel is two mirrored halves, whose backs are capped with hydrogen and face each other across a gap.", "check_against_measurements": {"summary": "Barriers for holes were compared with 18 photoemission values from three groups, mostly of simple oxides on GaN. A change of insulator within one group's values was 0.63 eV off, against 1.03 eV for predicting no change, but among the metal oxides alone it was hardly better than predicting no change. Barriers for electrons failed the same check (1.6 eV off, no better than no change), and oxynitrides, the interface's own dipole and the other properties are unchecked.", "properties": {"barrier for holes": {"bar": "missed, with an error in a change of 0.63 eV, where 0.5 was allowed and predicting no change gives 1.03", "least_change_taken_as_resolved": "0.65 eV"}}, "failed": {"barrier for electrons": "an error in a change of 1.63 eV, against a bar of 0.50 and 1.60 for predicting no change"}}, "known_limit": "Against 12 measured cases on GaN and SiC, ten of this method's conduction edges were within about 0.8 eV, as often high as low. MgO's was about 3 eV too low, and that of an oxide of Al and Ti 1.5 eV too high. So a change in the barrier for electrons between insulators was no better than predicting none.", "caveats": ["By our own rule, a cell is partly crystallised if its cations' strongest Bragg peak is over half a perfect crystal's. Glassy ones have 0.15 to 0.4 of it, and some lie between.", "The hybrid's gaps of these glasses can miss those of real films by about 2 eV either way. Silica's is 9.9 eV against a measured 8.9 (Afanas'ev and Stesmans, 2000), and MgO's barriers on GaN are 2.3 eV for holes and 0.1 for electrons, against a measured 1.2 and 2.8 (Supardan and colleagues, 2019)."], "against_photoemission": "This very pair wasn't compared. In the check's SiO₂ on 4H-SiC, the insulator's conduction edge over the channel's valence edge is 0.13 eV above one group's measured value, and the barrier for holes is 0.88 eV above one group's measured value. Nitrogen moves the valence edge, and this design may miss by another amount.", "quench_ps": 13.8, "partly_crystallised": false, "strongest_bragg_peak_of_the_cations": 0.168, "barriers_ev": {"electrons": 1.315, "holes": 0.839}, "r2scan_gap_at_one_k_point_ev": 2.145, "largest_force_left_ev_angstrom": 0.048, "structure_from_learned_potential": {"lattice_angstrom": [[9.228, 5.328, 0.0], [-9.228, 5.328, 0.0], [0.0, 0.0, 47.092]], "sites_fractional": [["Si", 0.9983, 0.4996, 0.5825], ["Si", 0.1648, 0.8316, 0.5799], ["Si", 0.0026, 0.0021, 0.5807], ["Si", 0.1668, 0.3356, 0.5798], ["Si", 0.3326, 0.666, 0.5838], ["Si", 0.3308, 0.1688, 0.5788], ["Si", 0.4984, 0.497, 0.584], ["Si", 0.6656, 0.8309, 0.5837], ["Si", 0.4993, 0.9991, 0.5806], ["Si", 0.6636, 0.3322, 0.5813], ["Si", 0.8379, 0.6676, 0.5845], ["Si", 0.832, 0.165, 0.5829], ["C", 0.1656, 0.6647, 0.5688], ["C", 0.3327, 0.0007, 0.5681], ["C", 0.1657, 0.168, 0.5666], ["C", 0.3355, 0.5025, 0.5688], ["C", 0.4997, 0.8319, 0.5694], ["C", 0.4985, 0.3335, 0.5683], ["C", 0.6677, 0.665, 0.5708], ["C", 0.8325, 0.9991, 0.5698], ["C", 0.6668, 0.1654, 0.5687], ["C", 0.833, 0.5004, 0.5692], ["C", 0.9996, 0.8339, 0.5683], ["C", 0.9962, 0.3324, 0.5688], ["Si", 0.1662, 0.6656, 0.5286], ["Si", 0.3332, 1.0, 0.5278], ["Si", 0.1664, 0.1669, 0.5273], ["Si", 0.3345, 0.5013, 0.5287], ["Si", 0.4999, 0.8323, 0.5289], ["Si", 0.4999, 0.3341, 0.5282], ["Si", 0.6668, 0.6662, 0.5296], ["Si", 0.8327, 0.9998, 0.5288], ["Si", 0.6673, 0.1665, 0.5284], ["Si", 0.8336, 0.5006, 0.5289], ["Si", 0.9992, 0.8329, 0.5283], ["Si", 0.9986, 0.3332, 0.5285], ["C", 0.1667, 0.5, 0.5152], ["C", 0.3333, 0.8333, 0.5152], ["C", 0.1667, 1.0, 0.5152], ["C", 0.3333, 0.3333, 0.5152], ["C", 0.5, 0.6667, 0.5152], ["C", 0.5, 0.1667, 0.5152], ["C", 0.6667, 0.5, 0.5152], ["C", 0.8333, 0.8333, 0.5152], ["C", 0.6667, 1.0, 0.5152], ["C", 0.8333, 0.3333, 0.5152], ["C", 0.0, 0.6667, 0.5152], ["C", 0.0, 0.1667, 0.5152], ["Si", 0.1667, 0.5, 0.475], ["Si", 0.3333, 0.8333, 0.475], ["Si", 0.1667, 1.0, 0.475], ["Si", 0.3333, 0.3333, 0.475], ["Si", 0.5, 0.6667, 0.475], ["Si", 0.5, 0.1667, 0.475], ["Si", 0.6667, 0.5, 0.475], ["Si", 0.8333, 0.8333, 0.475], ["Si", 0.6667, 1.0, 0.475], ["Si", 0.8333, 0.3333, 0.475], ["Si", 0.0, 0.6667, 0.475], ["Si", 0.0, 0.1667, 0.475], ["C", 0.1667, 0.6667, 0.4616], ["C", 0.3333, 0.0, 0.4616], ["C", 0.1667, 0.1667, 0.4616], ["C", 0.3333, 0.5, 0.4616], ["C", 0.5, 0.8333, 0.4616], ["C", 0.5, 0.3333, 0.4616], ["C", 0.6667, 0.6667, 0.4616], ["C", 0.8333, 0.0, 0.4616], ["C", 0.6667, 0.1667, 0.4616], ["C", 0.8333, 0.5, 0.4616], ["C", 0.0, 0.8333, 0.4616], ["C", 0.0, 0.3333, 0.4616], ["Si", 0.1667, 0.6667, 0.4215], ["Si", 0.3333, 0.0, 0.4215], ["Si", 0.1667, 0.1667, 0.4215], ["Si", 0.3333, 0.5, 0.4215], ["Si", 0.5, 0.8333, 0.4215], ["Si", 0.5, 0.3333, 0.4215], ["Si", 0.6667, 0.6667, 0.4215], ["Si", 0.8333, 0.0, 0.4215], ["Si", 0.6667, 0.1667, 0.4215], ["Si", 0.8333, 0.5, 0.4215], ["Si", 0.0, 0.8333, 0.4215], ["Si", 0.0, 0.3333, 0.4215], ["C", 1.0, 0.5, 0.4083], ["C", 0.1667, 0.8333, 0.4083], ["C", 0.0, 0.0, 0.4083], ["C", 0.1667, 0.3333, 0.4083], ["C", 0.3333, 0.6667, 0.4083], ["C", 0.3333, 0.1667, 0.4083], ["C", 0.5, 0.5, 0.4083], ["C", 0.6667, 0.8333, 0.4083], ["C", 0.5, 1.0, 0.4083], ["C", 0.6667, 0.3333, 0.4083], ["C", 0.8333, 0.6667, 0.4083], ["C", 0.8333, 0.1667, 0.4083], ["Si", 1.0, 0.5, 0.3681], ["Si", 0.1667, 0.8333, 0.3681], ["Si", 0.0, 0.0, 0.3681], ["Si", 0.1667, 0.3333, 0.3681], ["Si", 0.3333, 0.6667, 0.3681], ["Si", 0.3333, 0.1667, 0.3681], ["Si", 0.5, 0.5, 0.3681], ["Si", 0.6667, 0.8333, 0.3681], ["Si", 0.5, 1.0, 0.3681], ["Si", 0.6667, 0.3333, 0.3681], ["Si", 0.8333, 0.6667, 0.3681], ["Si", 0.8333, 0.1667, 0.3681], ["C", 0.1667, 0.6667, 0.3547], ["C", 0.3333, 0.0, 0.3547], ["C", 0.1667, 0.1667, 0.3547], ["C", 0.3333, 0.5, 0.3547], ["C", 0.5, 0.8333, 0.3547], ["C", 0.5, 0.3333, 0.3547], ["C", 0.6667, 0.6667, 0.3547], ["C", 0.8333, 0.0, 0.3547], ["C", 0.6667, 0.1667, 0.3547], ["C", 0.8333, 0.5, 0.3547], ["C", 0.0, 0.8333, 0.3547], ["C", 0.0, 0.3333, 0.3547], ["H", 0.1667, 0.6667, 0.332], ["H", 0.3333, 0.0, 0.332], ["H", 0.1667, 0.1667, 0.332], ["H", 0.3333, 0.5, 0.332], ["H", 0.5, 0.8333, 0.332], ["H", 0.5, 0.3333, 0.332], ["H", 0.6667, 0.6667, 0.332], ["H", 0.8333, 0.0, 0.332], ["H", 0.6667, 0.1667, 0.332], ["H", 0.8333, 0.5, 0.332], ["H", 0.0, 0.8333, 0.332], ["H", 0.0, 0.3333, 0.332], ["Si", 0.0017, 0.5056, 0.0016], ["Si", 0.1674, 0.8381, 0.9987], ["Si", 0.9954, 0.0047, 0.9976], ["Si", 0.1617, 0.3327, 0.9997], ["Si", 0.3321, 0.6716, 0.0021], ["Si", 0.3349, 0.1712, 0.9998], ["Si", 0.5004, 0.5058, 0.0001], ["Si", 0.6617, 0.8379, 0.0016], ["Si", 0.4946, 0.0042, 0.9983], ["Si", 0.6689, 0.3413, 0.0011], ["Si", 0.8339, 0.6721, 0.0018], ["Si", 0.8311, 0.1713, 0.0007], ["C", 0.1665, 0.6716, 0.0141], ["C", 0.3309, 0.003, 0.0132], ["C", 0.1639, 0.1677, 0.0125], ["C", 0.3305, 0.5019, 0.0124], ["C", 0.497, 0.8384, 0.0143], ["C", 0.5012, 0.3395, 0.0135], ["C", 0.6665, 0.672, 0.0134], ["C", 0.8311, 0.0033, 0.0134], ["C", 0.6635, 0.1703, 0.0123], ["C", 0.8347, 0.5053, 0.0146], ["C", 0.0006, 0.8403, 0.0119], ["C", 0.9988, 0.3371, 0.0139], ["Si", 0.1669, 0.6679, 0.054], ["Si", 0.3328, 0.0002, 0.0532], ["Si", 0.1657, 0.1662, 0.0529], ["Si", 0.3325, 0.4997, 0.0534], ["Si", 0.4993, 0.8347, 0.054], ["Si", 0.5001, 0.3341, 0.0535], ["Si", 0.6666, 0.6674, 0.0538], ["Si", 0.8335, 0.0006, 0.0535], ["Si", 0.6656, 0.1669, 0.0532], ["Si", 0.8336, 0.5007, 0.0542], ["Si", 0.0009, 0.8357, 0.053], ["Si", 1.0, 0.3339, 0.0538], ["C", 0.1667, 0.5, 0.0667], ["C", 0.3333, 0.8333, 0.0667], ["C", 0.1667, 1.0, 0.0667], ["C", 0.3333, 0.3333, 0.0667], ["C", 0.5, 0.6667, 0.0667], ["C", 0.5, 0.1667, 0.0667], ["C", 0.6667, 0.5, 0.0667], ["C", 0.8333, 0.8333, 0.0667], ["C", 0.6667, 1.0, 0.0667], ["C", 0.8333, 0.3333, 0.0667], ["C", 0.0, 0.6667, 0.0667], ["C", 0.0, 0.1667, 0.0667], ["Si", 0.1667, 0.5, 0.1069], ["Si", 0.3333, 0.8333, 0.1069], ["Si", 0.1667, 1.0, 0.1069], ["Si", 0.3333, 0.3333, 0.1069], ["Si", 0.5, 0.6667, 0.1069], ["Si", 0.5, 0.1667, 0.1069], ["Si", 0.6667, 0.5, 0.1069], ["Si", 0.8333, 0.8333, 0.1069], ["Si", 0.6667, 1.0, 0.1069], ["Si", 0.8333, 0.3333, 0.1069], ["Si", 0.0, 0.6667, 0.1069], ["Si", 0.0, 0.1667, 0.1069], ["C", 0.1667, 0.6667, 0.1203], ["C", 0.3333, 0.0, 0.1203], ["C", 0.1667, 0.1667, 0.1203], ["C", 0.3333, 0.5, 0.1203], ["C", 0.5, 0.8333, 0.1203], ["C", 0.5, 0.3333, 0.1203], ["C", 0.6667, 0.6667, 0.1203], ["C", 0.8333, 0.0, 0.1203], ["C", 0.6667, 0.1667, 0.1203], ["C", 0.8333, 0.5, 0.1203], ["C", 0.0, 0.8333, 0.1203], ["C", 0.0, 0.3333, 0.1203], ["Si", 0.1667, 0.6667, 0.1604], ["Si", 0.3333, 0.0, 0.1604], ["Si", 0.1667, 0.1667, 0.1604], ["Si", 0.3333, 0.5, 0.1604], ["Si", 0.5, 0.8333, 0.1604], ["Si", 0.5, 0.3333, 0.1604], ["Si", 0.6667, 0.6667, 0.1604], ["Si", 0.8333, 0.0, 0.1604], ["Si", 0.6667, 0.1667, 0.1604], ["Si", 0.8333, 0.5, 0.1604], ["Si", 0.0, 0.8333, 0.1604], ["Si", 0.0, 0.3333, 0.1604], ["C", 1.0, 0.5, 0.1737], ["C", 0.1667, 0.8333, 0.1737], ["C", 0.0, 0.0, 0.1737], ["C", 0.1667, 0.3333, 0.1737], ["C", 0.3333, 0.6667, 0.1737], ["C", 0.3333, 0.1667, 0.1737], ["C", 0.5, 0.5, 0.1737], ["C", 0.6667, 0.8333, 0.1737], ["C", 0.5, 1.0, 0.1737], ["C", 0.6667, 0.3333, 0.1737], ["C", 0.8333, 0.6667, 0.1737], ["C", 0.8333, 0.1667, 0.1737], ["Si", 1.0, 0.5, 0.2139], ["Si", 0.1667, 0.8333, 0.2139], ["Si", 0.0, 0.0, 0.2139], ["Si", 0.1667, 0.3333, 0.2139], ["Si", 0.3333, 0.6667, 0.2139], ["Si", 0.3333, 0.1667, 0.2139], ["Si", 0.5, 0.5, 0.2139], ["Si", 0.6667, 0.8333, 0.2139], ["Si", 0.5, 1.0, 0.2139], ["Si", 0.6667, 0.3333, 0.2139], ["Si", 0.8333, 0.6667, 0.2139], ["Si", 0.8333, 0.1667, 0.2139], ["C", 0.1667, 0.6667, 0.2273], ["C", 0.3333, 0.0, 0.2273], ["C", 0.1667, 0.1667, 0.2273], ["C", 0.3333, 0.5, 0.2273], ["C", 0.5, 0.8333, 0.2273], ["C", 0.5, 0.3333, 0.2273], ["C", 0.6667, 0.6667, 0.2273], ["C", 0.8333, 0.0, 0.2273], ["C", 0.6667, 0.1667, 0.2273], ["C", 0.8333, 0.5, 0.2273], ["C", 0.0, 0.8333, 0.2273], ["C", 0.0, 0.3333, 0.2273], ["H", 0.1667, 0.6667, 0.25], ["H", 0.3333, 0.0, 0.25], ["H", 0.1667, 0.1667, 0.25], ["H", 0.3333, 0.5, 0.25], ["H", 0.5, 0.8333, 0.25], ["H", 0.5, 0.3333, 0.25], ["H", 0.6667, 0.6667, 0.25], ["H", 0.8333, 0.0, 0.25], ["H", 0.6667, 0.1667, 0.25], ["H", 0.8333, 0.5, 0.25], ["H", 0.0, 0.8333, 0.25], ["H", 0.0, 0.3333, 0.25], ["N", 0.1225, 0.7126, 0.6738], ["O", 0.4079, 0.968, 0.8468], ["O", 0.8937, 0.7247, 0.6954], ["O", 0.3294, 0.6875, 0.9657], ["Ga", 0.4285, 0.2201, 0.8916], ["O", 0.4758, 0.2796, 0.6777], ["O", 0.1936, 0.6507, 0.9183], ["O", 0.034, 0.8582, 0.7664], ["N", 0.911, 0.1546, 0.8081], ["N", 0.1626, 0.7197, 0.8233], ["O", 0.5293, 0.2547, 0.8585], ["Si", 0.6365, 0.2922, 0.6927], ["Ga", 0.5518, 0.827, 0.7936], ["O", 0.5038, 0.5105, 0.9655], ["Ga", 0.3321, 0.0024, 0.6302], ["N", 0.1447, 0.9944, 0.7079], ["Ga", 0.3074, 0.0079, 0.9431], ["Si", 0.2109, 0.8824, 0.6924], ["N", 0.8798, 0.9698, 0.7305], ["Ga", 0.8708, 0.8468, 0.9382], ["O", 0.9582, 0.4955, 0.7201], ["Ga", 0.7661, 0.7513, 0.6413], ["O", 0.9859, 0.8123, 0.9113], ["O", 0.6603, 0.5998, 0.6686], ["Ga", 0.4699, 0.3479, 0.947], ["O", 0.6829, 0.4429, 0.7095], ["O", 0.8424, 0.5998, 0.8689], ["O", 0.863, 0.9283, 0.6626], ["N", 0.7266, 0.7141, 0.913], ["O", 0.3102, 0.9559, 0.7648], ["O", 0.1807, 0.2028, 0.6612], ["O", 0.4999, 0.4846, 0.6184], ["O", 0.0261, 0.0284, 0.6156], ["O", 0.3828, 0.493, 0.751], ["N", 0.9746, 0.0152, 0.96], ["N", 0.277, 0.0572, 0.9054], ["O", 0.2686, 0.0024, 0.6645], ["Ga", 0.5405, 0.6646, 0.9109], ["Si", 0.1498, 0.8109, 0.7585], ["Si", 0.8462, 0.5185, 0.9533], ["O", 0.8274, 0.5025, 0.8228], ["Si", 0.7273, 0.0909, 0.8096], ["N", 0.5587, 0.851, 0.7272], ["O", 0.6467, 0.0385, 0.7781], ["Ga", 0.9615, 0.0506, 0.8356], ["N", 0.0877, 0.6351, 0.7691], ["O", 0.1451, 0.7915, 0.8723], ["O", 0.4847, 0.9918, 0.616], ["N", 0.999, 0.4967, 0.6204], ["Si", 0.7067, 0.8342, 0.7391], ["Si", 0.9723, 0.2765, 0.8849], ["O", 0.1348, 0.3115, 0.965], ["O", 0.8384, 0.664, 0.9661], ["O", 0.3765, 0.5069, 0.6729], ["O", 0.8462, 0.1781, 0.9662], ["Si", 0.5047, 0.8509, 0.9513], ["Si", 0.5407, 0.9609, 0.7022], ["Ga", 0.2741, 0.1637, 0.6886], ["Ga", 0.4894, 0.4444, 0.6558], ["Ga", 0.7669, 0.3728, 0.8528], ["Ga", 0.9869, 0.7172, 0.8387], ["Si", 0.9273, 0.503, 0.7544], ["N", 0.6637, 0.8344, 0.6207], ["O", 0.5111, 0.8179, 0.919], ["N", 0.484, 0.9884, 0.9618], ["Ga", 0.1151, 0.9429, 0.882], ["N", 0.1737, 0.828, 0.9618], ["N", 0.8642, 0.6809, 0.6208], ["O", 0.7908, 0.5197, 0.7635], ["O", 0.0953, 0.2963, 0.7603], ["Ga", 0.4816, 0.8056, 0.6393], ["O", 0.3295, 0.704, 0.8677], ["O", 0.6732, 0.7922, 0.7724], ["N", 0.668, 0.2083, 0.8217], ["O", 0.1717, 0.8384, 0.6152], ["N", 0.352, 0.1756, 0.9642], ["Ga", 0.9409, 0.9189, 0.6972], ["Ga", 0.6767, 0.1754, 0.7506], ["Ga", 0.1689, 0.4851, 0.635], ["O", 0.8239, 0.168, 0.6197], ["O", 0.3598, 0.5313, 0.9032], ["Si", 0.1032, 0.6149, 0.704], ["O", 0.3787, 0.1349, 0.8096], ["Si", 0.9991, 0.3042, 0.7864], ["N", 0.0058, 0.5291, 0.9646], ["O", 0.548, 0.2346, 0.7674], ["N", 0.6203, 0.1474, 0.7126], ["O", 0.3718, 0.9133, 0.7009], ["Si", 0.2713, 0.8014, 0.8516], ["O", 0.6657, 0.6773, 0.7236], ["O", 0.1092, 0.4506, 0.8041], ["O", 0.6338, 0.8316, 0.9668], ["O", 0.6569, 0.3228, 0.6154], ["O", 0.6495, 0.9339, 0.8254], ["N", 0.0066, 0.911, 0.8471], ["Si", 0.1875, 0.6265, 0.7967], ["Si", 0.2353, 0.4476, 0.6922], ["Si", 0.1622, 0.1789, 0.6281], ["N", 0.8639, 0.3283, 0.7693], ["Si", 0.254, 0.3308, 0.7485], ["O", 0.1059, 0.4415, 0.8814], ["Ga", 0.0239, 0.6777, 0.6385], ["O", 0.2244, 0.3135, 0.7122], ["N", 0.2596, 0.1813, 0.7594], ["Ga", 0.7283, 0.3797, 0.7923], ["Si", 0.7279, 0.6087, 0.7016], ["O", 0.2393, 0.5799, 0.7131], ["N", 0.1663, 0.3267, 0.6156], ["O", 0.102, 0.4281, 0.6724], ["O", 0.828, 0.2866, 0.878], ["Ga", 0.7562, 0.0068, 0.646], ["Ga", 0.0657, 0.019, 0.7468], ["Si", 0.8411, 0.6567, 0.9003], ["Si", 0.2479, 0.5832, 0.8925], ["N", 0.3249, 0.6615, 0.6204], ["Ga", 0.8159, 0.3401, 0.6335], ["O", 0.9745, 0.2197, 0.9178], ["O", 0.5299, 0.3829, 0.9114], ["Si", 0.1677, 0.6726, 0.9508], ["O", 0.3075, 0.1588, 0.6151], ["N", 0.3613, 0.7082, 0.7837], ["O", 0.7547, 0.322, 0.6689], ["O", 0.8415, 0.5289, 0.9199], ["N", 0.5872, 0.9426, 0.6678], ["O", 0.1492, 0.7669, 0.7238], ["Ga", 0.4022, 0.6752, 0.7454], ["O", 0.6969, 0.3763, 0.9658], ["Si", 0.4882, 0.1298, 0.8332], ["Si", 0.3723, 0.1276, 0.7744], ["Si", 0.985, 0.1817, 0.9501], ["O", 0.9961, 0.1638, 0.8667]]}, "structure_after_r2scan": {"lattice_angstrom": [[9.228, 5.328, 0.0], [-9.228, 5.328, 0.0], [0.0, 0.0, 47.092]], "sites_fractional": [["Si", 0.9992, 0.4959, 0.5826], ["Si", 0.1655, 0.8291, 0.58], ["Si", 0.0033, 0.9995, 0.5806], ["Si", 0.1676, 0.3321, 0.5805], ["Si", 0.3334, 0.6631, 0.5838], ["Si", 0.3317, 0.1655, 0.5791], ["Si", 0.4996, 0.494, 0.5837], ["Si", 0.667, 0.8279, 0.5836], ["Si", 0.5008, 0.997, 0.5808], ["Si", 0.6647, 0.3305, 0.5814], ["Si", 0.8396, 0.665, 0.5844], ["Si", 0.8324, 0.1612, 0.5826], ["C", 0.1662, 0.6622, 0.5688], ["C", 0.3337, 0.9983, 0.568], ["C", 0.167, 0.1657, 0.5668], ["C", 0.3356, 0.4993, 0.5688], ["C", 0.5008, 0.8299, 0.5694], ["C", 0.4991, 0.3303, 0.5682], ["C", 0.6686, 0.6624, 0.5705], ["C", 0.8333, 0.9963, 0.5695], ["C", 0.6677, 0.1637, 0.5686], ["C", 0.8341, 0.4978, 0.5691], ["C", 0.0007, 0.8321, 0.5681], ["C", 0.9978, 0.3294, 0.5689], ["Si", 0.1663, 0.6651, 0.5287], ["Si", 0.3334, 0.9997, 0.5279], ["Si", 0.1668, 0.1668, 0.5275], ["Si", 0.3343, 0.5005, 0.5289], ["Si", 0.5, 0.8319, 0.529], ["Si", 0.4999, 0.3334, 0.5283], ["Si", 0.6671, 0.6657, 0.5296], ["Si", 0.8329, 0.9993, 0.5288], ["Si", 0.6673, 0.1662, 0.5285], ["Si", 0.8338, 0.5001, 0.5289], ["Si", 0.9994, 0.8327, 0.5284], ["Si", 0.999, 0.3327, 0.5286], ["C", 0.1667, 0.5, 0.5152], ["C", 0.3333, 0.8333, 0.5152], ["C", 0.1667, 1.0, 0.5152], ["C", 0.3333, 0.3333, 0.5152], ["C", 0.5, 0.6667, 0.5152], ["C", 0.5, 0.1667, 0.5152], ["C", 0.6667, 0.5, 0.5152], ["C", 0.8333, 0.8333, 0.5152], ["C", 0.6667, 1.0, 0.5152], ["C", 0.8333, 0.3333, 0.5152], ["C", 0.0, 0.6667, 0.5152], ["C", 0.0, 0.1667, 0.5152], ["Si", 0.1667, 0.5, 0.475], ["Si", 0.3333, 0.8333, 0.475], ["Si", 0.1667, 1.0, 0.475], ["Si", 0.3333, 0.3333, 0.475], ["Si", 0.5, 0.6667, 0.475], ["Si", 0.5, 0.1667, 0.475], ["Si", 0.6667, 0.5, 0.475], ["Si", 0.8333, 0.8333, 0.475], ["Si", 0.6667, 1.0, 0.475], ["Si", 0.8333, 0.3333, 0.475], ["Si", 0.0, 0.6667, 0.475], ["Si", 0.0, 0.1667, 0.475], ["C", 0.1667, 0.6667, 0.4616], ["C", 0.3333, 0.0, 0.4616], ["C", 0.1667, 0.1667, 0.4616], ["C", 0.3333, 0.5, 0.4616], ["C", 0.5, 0.8333, 0.4616], ["C", 0.5, 0.3333, 0.4616], ["C", 0.6667, 0.6667, 0.4616], ["C", 0.8333, 0.0, 0.4616], ["C", 0.6667, 0.1667, 0.4616], ["C", 0.8333, 0.5, 0.4616], ["C", 0.0, 0.8333, 0.4616], ["C", 0.0, 0.3333, 0.4616], ["Si", 0.1667, 0.6667, 0.4215], ["Si", 0.3333, 0.0, 0.4215], ["Si", 0.1667, 0.1667, 0.4215], ["Si", 0.3333, 0.5, 0.4215], ["Si", 0.5, 0.8333, 0.4215], ["Si", 0.5, 0.3333, 0.4215], ["Si", 0.6667, 0.6667, 0.4215], ["Si", 0.8333, 0.0, 0.4215], ["Si", 0.6667, 0.1667, 0.4215], ["Si", 0.8333, 0.5, 0.4215], ["Si", 0.0, 0.8333, 0.4215], ["Si", 0.0, 0.3333, 0.4215], ["C", 1.0, 0.5, 0.4083], ["C", 0.1667, 0.8333, 0.4083], ["C", 0.0, 0.0, 0.4083], ["C", 0.1667, 0.3333, 0.4083], ["C", 0.3333, 0.6667, 0.4083], ["C", 0.3333, 0.1667, 0.4083], ["C", 0.5, 0.5, 0.4083], ["C", 0.6667, 0.8333, 0.4083], ["C", 0.5, 1.0, 0.4083], ["C", 0.6667, 0.3333, 0.4083], ["C", 0.8333, 0.6667, 0.4083], ["C", 0.8333, 0.1667, 0.4083], ["Si", 1.0, 0.5, 0.3681], ["Si", 0.1667, 0.8333, 0.3681], ["Si", 0.0, 0.0, 0.3681], ["Si", 0.1667, 0.3333, 0.3681], ["Si", 0.3333, 0.6667, 0.3681], ["Si", 0.3333, 0.1667, 0.3681], ["Si", 0.5, 0.5, 0.3681], ["Si", 0.6667, 0.8333, 0.3681], ["Si", 0.5, 1.0, 0.3681], ["Si", 0.6667, 0.3333, 0.3681], ["Si", 0.8333, 0.6667, 0.3681], ["Si", 0.8333, 0.1667, 0.3681], ["C", 0.1667, 0.6667, 0.3547], ["C", 0.3333, 0.0, 0.3547], ["C", 0.1667, 0.1667, 0.3547], ["C", 0.3333, 0.5, 0.3547], ["C", 0.5, 0.8333, 0.3547], ["C", 0.5, 0.3333, 0.3547], ["C", 0.6667, 0.6667, 0.3547], ["C", 0.8333, 0.0, 0.3547], ["C", 0.6667, 0.1667, 0.3547], ["C", 0.8333, 0.5, 0.3547], ["C", 0.0, 0.8333, 0.3547], ["C", 0.0, 0.3333, 0.3547], ["H", 0.1667, 0.6667, 0.332], ["H", 0.3333, 0.0, 0.332], ["H", 0.1667, 0.1667, 0.332], ["H", 0.3333, 0.5, 0.332], ["H", 0.5, 0.8333, 0.332], ["H", 0.5, 0.3333, 0.332], ["H", 0.6667, 0.6667, 0.332], ["H", 0.8333, 0.0, 0.332], ["H", 0.6667, 0.1667, 0.332], ["H", 0.8333, 0.5, 0.332], ["H", 0.0, 0.8333, 0.332], ["H", 0.0, 0.3333, 0.332], ["Si", 0.0014, 0.5035, 0.0012], ["Si", 0.168, 0.8358, 0.9984], ["Si", 0.9957, 0.0015, 0.9982], ["Si", 0.161, 0.33, 0.9996], ["Si", 0.3329, 0.6696, 0.0022], ["Si", 0.3355, 0.1701, 0.9993], ["Si", 0.5003, 0.503, 0.9993], ["Si", 0.6624, 0.8358, 0.0017], ["Si", 0.4964, 0.0028, 0.9984], ["Si", 0.6704, 0.3406, 0.0002], ["Si", 0.8342, 0.6699, 0.0013], ["Si", 0.8317, 0.1689, 0.0008], ["C", 0.167, 0.6695, 0.014], ["C", 0.3317, 0.0019, 0.013], ["C", 0.1649, 0.1665, 0.0126], ["C", 0.3308, 0.4998, 0.0121], ["C", 0.4977, 0.8366, 0.0144], ["C", 0.5021, 0.3381, 0.0131], ["C", 0.6666, 0.6696, 0.0131], ["C", 0.8311, 0.0013, 0.0137], ["C", 0.6647, 0.1698, 0.0121], ["C", 0.8349, 0.5039, 0.0144], ["C", 0.0008, 0.8373, 0.0121], ["C", 0.999, 0.3357, 0.0139], ["Si", 0.1668, 0.6674, 0.0538], ["Si", 0.3328, 1.0, 0.0529], ["Si", 0.1659, 0.166, 0.0529], ["Si", 0.3324, 0.4991, 0.0531], ["Si", 0.4994, 0.8344, 0.0539], ["Si", 0.5005, 0.3341, 0.0532], ["Si", 0.6666, 0.6668, 0.0535], ["Si", 0.8333, 0.0002, 0.0535], ["Si", 0.6657, 0.1669, 0.053], ["Si", 0.8335, 0.5004, 0.054], ["Si", 0.0009, 0.8349, 0.0529], ["Si", 1.0, 0.3338, 0.0536], ["C", 0.1667, 0.5, 0.0667], ["C", 0.3333, 0.8333, 0.0667], ["C", 0.1667, 1.0, 0.0667], ["C", 0.3333, 0.3333, 0.0667], ["C", 0.5, 0.6667, 0.0667], ["C", 0.5, 0.1667, 0.0667], ["C", 0.6667, 0.5, 0.0667], ["C", 0.8333, 0.8333, 0.0667], ["C", 0.6667, 1.0, 0.0667], ["C", 0.8333, 0.3333, 0.0667], ["C", 0.0, 0.6667, 0.0667], ["C", 0.0, 0.1667, 0.0667], ["Si", 0.1667, 0.5, 0.1069], ["Si", 0.3333, 0.8333, 0.1069], ["Si", 0.1667, 1.0, 0.1069], ["Si", 0.3333, 0.3333, 0.1069], ["Si", 0.5, 0.6667, 0.1069], ["Si", 0.5, 0.1667, 0.1069], ["Si", 0.6667, 0.5, 0.1069], ["Si", 0.8333, 0.8333, 0.1069], ["Si", 0.6667, 1.0, 0.1069], ["Si", 0.8333, 0.3333, 0.1069], ["Si", 0.0, 0.6667, 0.1069], ["Si", 0.0, 0.1667, 0.1069], ["C", 0.1667, 0.6667, 0.1203], ["C", 0.3333, 0.0, 0.1203], ["C", 0.1667, 0.1667, 0.1203], ["C", 0.3333, 0.5, 0.1203], ["C", 0.5, 0.8333, 0.1203], ["C", 0.5, 0.3333, 0.1203], ["C", 0.6667, 0.6667, 0.1203], ["C", 0.8333, 0.0, 0.1203], ["C", 0.6667, 0.1667, 0.1203], ["C", 0.8333, 0.5, 0.1203], ["C", 0.0, 0.8333, 0.1203], ["C", 0.0, 0.3333, 0.1203], ["Si", 0.1667, 0.6667, 0.1604], ["Si", 0.3333, 0.0, 0.1604], ["Si", 0.1667, 0.1667, 0.1604], ["Si", 0.3333, 0.5, 0.1604], ["Si", 0.5, 0.8333, 0.1604], ["Si", 0.5, 0.3333, 0.1604], ["Si", 0.6667, 0.6667, 0.1604], ["Si", 0.8333, 0.0, 0.1604], ["Si", 0.6667, 0.1667, 0.1604], ["Si", 0.8333, 0.5, 0.1604], ["Si", 0.0, 0.8333, 0.1604], ["Si", 0.0, 0.3333, 0.1604], ["C", 1.0, 0.5, 0.1737], ["C", 0.1667, 0.8333, 0.1737], ["C", 0.0, 0.0, 0.1737], ["C", 0.1667, 0.3333, 0.1737], ["C", 0.3333, 0.6667, 0.1737], ["C", 0.3333, 0.1667, 0.1737], ["C", 0.5, 0.5, 0.1737], ["C", 0.6667, 0.8333, 0.1737], ["C", 0.5, 1.0, 0.1737], ["C", 0.6667, 0.3333, 0.1737], ["C", 0.8333, 0.6667, 0.1737], ["C", 0.8333, 0.1667, 0.1737], ["Si", 1.0, 0.5, 0.2139], ["Si", 0.1667, 0.8333, 0.2139], ["Si", 0.0, 0.0, 0.2139], ["Si", 0.1667, 0.3333, 0.2139], ["Si", 0.3333, 0.6667, 0.2139], ["Si", 0.3333, 0.1667, 0.2139], ["Si", 0.5, 0.5, 0.2139], ["Si", 0.6667, 0.8333, 0.2139], ["Si", 0.5, 1.0, 0.2139], ["Si", 0.6667, 0.3333, 0.2139], ["Si", 0.8333, 0.6667, 0.2139], ["Si", 0.8333, 0.1667, 0.2139], ["C", 0.1667, 0.6667, 0.2273], ["C", 0.3333, 0.0, 0.2273], ["C", 0.1667, 0.1667, 0.2273], ["C", 0.3333, 0.5, 0.2273], ["C", 0.5, 0.8333, 0.2273], ["C", 0.5, 0.3333, 0.2273], ["C", 0.6667, 0.6667, 0.2273], ["C", 0.8333, 0.0, 0.2273], ["C", 0.6667, 0.1667, 0.2273], ["C", 0.8333, 0.5, 0.2273], ["C", 0.0, 0.8333, 0.2273], ["C", 0.0, 0.3333, 0.2273], ["H", 0.1667, 0.6667, 0.25], ["H", 0.3333, 0.0, 0.25], ["H", 0.1667, 0.1667, 0.25], ["H", 0.3333, 0.5, 0.25], ["H", 0.5, 0.8333, 0.25], ["H", 0.5, 0.3333, 0.25], ["H", 0.6667, 0.6667, 0.25], ["H", 0.8333, 0.0, 0.25], ["H", 0.6667, 0.1667, 0.25], ["H", 0.8333, 0.5, 0.25], ["H", 0.0, 0.8333, 0.25], ["H", 0.0, 0.3333, 0.25], ["N", 0.1304, 0.6967, 0.6727], ["O", 0.4163, 0.9309, 0.8465], ["O", 0.8994, 0.7108, 0.6917], ["O", 0.3318, 0.6857, 0.9658], ["Ga", 0.4501, 0.2084, 0.8909], ["O", 0.4807, 0.2606, 0.677], ["O", 0.1973, 0.6413, 0.9188], ["O", 0.0445, 0.8342, 0.7665], ["N", 0.9224, 0.1305, 0.807], ["N", 0.1635, 0.6933, 0.8242], ["O", 0.5341, 0.2188, 0.857], ["Si", 0.6414, 0.27, 0.6923], ["Ga", 0.5574, 0.7863, 0.7949], ["O", 0.5026, 0.5052, 0.9647], ["Ga", 0.3336, 0.9944, 0.6305], ["N", 0.1474, 0.9745, 0.708], ["Ga", 0.3201, 0.0049, 0.9438], ["Si", 0.213, 0.8614, 0.6928], ["N", 0.8844, 0.9449, 0.7313], ["Ga", 0.8797, 0.8455, 0.938], ["O", 0.9712, 0.4692, 0.7188], ["Ga", 0.7679, 0.7437, 0.6412], ["O", 0.9965, 0.8184, 0.9106], ["O", 0.6632, 0.5826, 0.6668], ["Ga", 0.4596, 0.3424, 0.9449], ["O", 0.696, 0.4278, 0.7067], ["O", 0.8577, 0.6251, 0.8662], ["O", 0.8643, 0.9192, 0.6628], ["N", 0.7353, 0.7165, 0.9125], ["O", 0.3193, 0.9317, 0.7629], ["O", 0.1782, 0.1839, 0.6618], ["O", 0.5008, 0.4794, 0.6178], ["O", 0.0259, 0.0238, 0.6153], ["O", 0.3929, 0.4709, 0.7513], ["N", 0.9763, 0.0091, 0.961], ["N", 0.2996, 0.0488, 0.9057], ["O", 0.271, 0.9849, 0.665], ["Ga", 0.5477, 0.6607, 0.9124], ["Si", 0.1579, 0.7857, 0.7572], ["Si", 0.8483, 0.5176, 0.9519], ["O", 0.7969, 0.453, 0.8229], ["Si", 0.737, 0.0525, 0.8085], ["N", 0.5629, 0.8302, 0.7267], ["O", 0.6603, 0.0056, 0.7767], ["Ga", 0.9853, 0.0456, 0.8353], ["N", 0.0987, 0.6112, 0.7682], ["O", 0.1594, 0.7804, 0.8732], ["O", 0.4876, 0.9895, 0.6159], ["N", 0.0004, 0.489, 0.6205], ["Si", 0.7091, 0.8099, 0.7382], ["Si", 0.9741, 0.2566, 0.8857], ["O", 0.1325, 0.3057, 0.9649], ["O", 0.8411, 0.6621, 0.9657], ["O", 0.3765, 0.4826, 0.6708], ["O", 0.8467, 0.1727, 0.9663], ["Si", 0.5059, 0.8464, 0.9513], ["Si", 0.5431, 0.9424, 0.7026], ["Ga", 0.277, 0.1436, 0.6884], ["Ga", 0.4957, 0.4251, 0.6544], ["Ga", 0.7582, 0.3123, 0.8485], ["Ga", 0.0129, 0.727, 0.8408], ["Si", 0.9389, 0.4795, 0.7529], ["N", 0.6666, 0.8283, 0.6206], ["O", 0.5123, 0.8113, 0.9191], ["N", 0.487, 0.9849, 0.9618], ["Ga", 0.1389, 0.9397, 0.8826], ["N", 0.1768, 0.825, 0.9616], ["N", 0.8675, 0.6762, 0.6204], ["O", 0.8036, 0.5012, 0.7604], ["O", 0.1057, 0.2779, 0.7604], ["Ga", 0.4845, 0.7946, 0.6395], ["O", 0.3303, 0.6726, 0.8687], ["O", 0.6637, 0.7478, 0.7703], ["N", 0.6673, 0.1542, 0.8218], ["O", 0.1728, 0.8334, 0.6151], ["N", 0.3525, 0.1726, 0.9637], ["Ga", 0.9449, 0.9034, 0.6968], ["Ga", 0.687, 0.1472, 0.7509], ["Ga", 0.1722, 0.481, 0.6357], ["O", 0.824, 0.1605, 0.619], ["O", 0.3655, 0.5191, 0.9078], ["Si", 0.1129, 0.5862, 0.7012], ["O", 0.3832, 0.0978, 0.809], ["Si", 0.0054, 0.2822, 0.7861], ["N", 0.0063, 0.5275, 0.9643], ["O", 0.5574, 0.2105, 0.7678], ["N", 0.6257, 0.1284, 0.7131], ["O", 0.3753, 0.8975, 0.7015], ["Si", 0.2754, 0.7715, 0.8523], ["O", 0.6712, 0.6582, 0.7209], ["O", 0.1111, 0.4268, 0.8045], ["O", 0.6345, 0.8284, 0.967], ["O", 0.6596, 0.3232, 0.6157], ["O", 0.672, 0.8955, 0.8241], ["N", 0.0496, 0.9236, 0.8463], ["Si", 0.1909, 0.6023, 0.7972], ["Si", 0.2484, 0.4336, 0.693], ["Si", 0.1618, 0.1713, 0.6286], ["N", 0.8707, 0.3058, 0.7688], ["Si", 0.2633, 0.3091, 0.749], ["O", 0.1094, 0.4204, 0.885], ["Ga", 0.0261, 0.6707, 0.6385], ["O", 0.2336, 0.2966, 0.7123], ["N", 0.2686, 0.1582, 0.7592], ["Ga", 0.7286, 0.3631, 0.7891], ["Si", 0.7357, 0.5919, 0.6991], ["O", 0.2578, 0.5677, 0.7137], ["N", 0.1672, 0.3207, 0.6165], ["O", 0.1142, 0.4331, 0.6749], ["O", 0.8314, 0.2677, 0.8786], ["Ga", 0.7576, 0.999, 0.6463], ["Ga", 0.0718, 0.9933, 0.7469], ["Si", 0.8516, 0.6643, 0.8984], ["Si", 0.2509, 0.5633, 0.8952], ["N", 0.3256, 0.6562, 0.6204], ["Ga", 0.8167, 0.3313, 0.6329], ["O", 0.9669, 0.1908, 0.9178], ["O", 0.5349, 0.3741, 0.9102], ["Si", 0.1684, 0.6689, 0.9506], ["O", 0.3075, 0.1521, 0.6155], ["N", 0.3665, 0.681, 0.785], ["O", 0.7544, 0.2871, 0.6681], ["O", 0.8495, 0.5347, 0.9184], ["N", 0.5875, 0.9296, 0.6678], ["O", 0.1489, 0.7405, 0.7224], ["Ga", 0.4112, 0.6543, 0.7464], ["O", 0.7019, 0.3757, 0.9651], ["Si", 0.4921, 0.0897, 0.8322], ["Si", 0.3793, 0.1008, 0.774], ["Si", 0.9835, 0.1709, 0.9507], ["O", 0.0056, 0.1538, 0.8662]]}, "definitions": "The barrier for holes is the channel's valence edge less the insulator's, and that for electrons is the insulator's conduction edge less the channel's. By our own rule, the glass's valence edge passes over one filled level for every 20 anions, which in oxides usually puts it 0.2 to 0.7 eV under the highest, and with nitrogen can put it further. Its conduction edge passes over up to as many empty levels that are spread over fewer than ten atoms.", "run_times": ["r²SCAN and HSE06 on the channel's crystal (8 atoms): 8 s on 16 vCPUs (Intel Xeon).", "melt, quench and vibrations of the glass with PET-MAD, 6 runs (126 atoms): 2,041 to 3,072 s each on 4 vCPUs (AMD EPYC).", "r²SCAN relaxation of the glass in the DFT code, 6 runs (126 atoms): 145 to 223 s each on 16 vCPUs (AMD EPYC).", "levels of the glass in the DFT code, once with HSE06 and twice with dielectric-dependent PBE0, 6 runs (126 atoms): 369 to 1,123 s each on 16 vCPUs (AMD EPYC, Intel Xeon).", "melt and quench of the insulator on the channel with PET-MAD, 10 runs (299 atoms): 1,164 to 3,188 s each on 16 vCPUs (AMD EPYC).", "r²SCAN relaxation of the stack in the DFT code, 10 runs (395 atoms): 195 to 670 s each on 16 vCPUs (AMD EPYC, Intel Xeon)."]}